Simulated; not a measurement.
{"formula": "Ba2InSbSe5", "space_group": "Cmc2_1", "property": "the band gap in LAK, TASK, mTASK or HLE17, semilocal stand-ins for a hybrid", "method": {"name": "a meta-GGA made for gaps, starting from the crystal as relaxed in r²SCAN+rVV10", "program": "VASP 6.6.1", "settings": {"functional": "mTASK"}, "run_in": "mTASK", "in_general": "Each meta-GGA is self-consistent on the ground state's structure and magnetic order, without spin–orbit coupling. In our tests against measured gaps, mean errors for s–p semiconductors and wide-gap insulators were: TASK +0.1 and −0.5 eV, mTASK +0.4 and +0.5, LAK −0.2 and −2.4, HLE17 −0.3 and −1.7, and r²SCAN −0.6 and −2.5. All were low for oxides with empty d shells, and TASK averaged −0.7 in oxides and fluorides. VASP gives the levels, and our own scripts find the band edges. Any check in GPAW calls Libxc through a wrapper of our own for LAK and HLE17, and makes some of its PAW files afresh."}, "values": {"band_gap_in_mTASK_in_eV": 1.86, "excess_of_the_least_direct_gap_over_the_band_gap_in_mTASK_in_eV": 0.52}, "structure": {"cell": {"a": 4.304, "b": 19.022, "c": 13.157}, "sites": [["Ba", "4a", 0, 0.1134, 0], ["Ba", "4a", 0, 0.1297, 0.3788], ["In", "4a", 0, 0.4393, 0.2418], ["Sb", "4a", 0, 0.218, 0.6658], ["Se", "4a", 0, 0.0439, 0.6306], ["Se", "4a", 0, 0.2836, 0.0252], ["Se", "4a", 0, 0.3104, 0.3213], ["Se", "4a", 0, 0.3545, 0.687], ["Se", "4a", 0, 0.4963, 0.9121]], "relaxed_in": "r²SCAN+rVV10", "starting_structure": "a measured one from the Crystallography Open Database"}, "notes_on_the_results": {"notes": ["Band gap in mTASK, by VASP, on the structure that r²SCAN+rVV10 gave: 1.86 eV, indirect, from a point near k = (0.28, 0.95, 0.01) to a point near k = (0, 1, 0.17). The least direct gap is 2.39 eV, at the zone-boundary point k = (0, 1, 0). Here k is in the reciprocal axes of the conventional cell.", "Band gap in r²SCAN+rVV10 itself, by our DFT code in the ground state: 1.12 eV, indirect, from a point near k = (0.27, 0.95, 0.01) to Γ."]}, "run_times": {"this_calculation": ["VASP, mTASK ground state and band-edge search (18 atoms, 20 k-points): 18 min on 16 vCPUs (Intel Xeon)."]}}